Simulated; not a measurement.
{"formula": "NbPd15Zn4", "space_group": "P4/mmm", "property": "orbital make-up of the electronic states", "method": {"name": "r²SCAN, with Löwdin's projections of the states", "program": "our DFT code", "known_error": "In our tests on 61 crystals, our DFT code and VASP agreed within 0.05 eV on a centre and 1 point on a share nine times in ten, but another choice of orbitals often changes a share by 10 to 60% of itself, and typically moves a centre by 0.1 eV, or by 0.3 for an early metal's d and 0.7 for a metal's p."}, "notes": ["Our DFT code projects the states on free atoms' orbitals, made orthogonal by Löwdin's method, and our own script averages over energy, so counts and shares are approximate.", "A shell's centre is the mean energy of the middle 80% of its filled states, over all its element's atoms, and its marks are the means around their 10% and 90% points. Its count includes its share of the bonds, so a formally empty shell has one too.", "In our tests against measurement (in arXiv:1505.05245 and arXiv:2007.11150), r²SCAN put the d states of Zn and Cd 1.6 to 3.2 eV too high.", "Energies are from the Fermi level, and states are counted down to −12 eV, or −17 for Nb 4d and Zn 3d. A shell may have gaps between its marks, so its centre is a mean and needn't be a level. Weight in a distant band can pull a mark far out, and the centre too.", "Densities of states are of both spins, and are converged to about 5%, except beside narrow peaks and in dips. Those at the Fermi level are averaged over about 0.1 eV, so beside a steep edge they take in its tail.", "The rest of the states lies in shells that aren't named, such as most elements' outer s, or in no orbital, as between the atoms. Most metals' empty p shells aren't projected on, so their neighbours' counts and shares take in part of that weight."], "structure": {"cell": {"a": 3.896, "c": 19.357}, "sites": [["Nb", "1a", 0, 0, 0], ["Pd", "1c", 0.5, 0.5, 0], ["Pd", "2e", 0, 0.5, 0.5], ["Pd", "2h", 0.5, 0.5, 0.201], ["Pd", "2h", 0.5, 0.5, 0.4013], ["Pd", "4i", 0, 0.5, 0.1001], ["Pd", "4i", 0, 0.5, 0.3018], ["Zn", "2g", 0, 0, 0.2043], ["Zn", "2g", 0, 0, 0.4001]], "relaxed_in": "r²SCAN", "starting_structure": "a calculated one from the Alexandria database"}, "values": {"filled_shells": {"Nb 4d": {"electrons_per_atom": 3.9, "centre_eV": -3.21, "lower_mark_eV": -5.3, "upper_mark_eV": -0.5}, "Pd 4d": {"electrons_per_atom": 9.4, "centre_eV": -2.73, "lower_mark_eV": -4.8, "upper_mark_eV": -0.8}, "Zn 3d": {"electrons_per_atom": 10.0, "centre_eV": -6.95, "lower_mark_eV": -7.1, "upper_mark_eV": -6.3}}, "states_at_the_fermi_level_per_eV_per_atom": 0.89, "mean_states_per_eV_per_atom_in_ranges_from_the_fermi_level": {"−1.5 to 0 eV": 1.26, "−0.3 to 0 eV": 1.01, "0 to 0.3 eV": 0.58, "0 to 1.5 eV": 0.37}, "shares_at_the_fermi_level_percent": {"Pd 4d": 75, "Nb 4d": 5, "the rest": 20}, "states_at_the_fermi_level_per_eV_per_atom_of_its_element": {"Nb 4d": 0.84, "Pd 4d": 0.89, "Zn 3d": 0.019}}, "ground_state": {"method": "r²SCAN", "program": "our DFT code", "energy_above_hull_meV_per_atom": 54, "magnetic_order": "none"}, "notes_on_the_results": {"notes": ["Within 1.5 eV of the Fermi level the density of states, per eV and atom and averaged over about 0.1 eV, is highest (2.18) at −1.40 eV. Within 1.5 eV of the Fermi level it is lowest (0.23) at +0.70 eV."]}, "run_times": {"this_property": ["Our DFT code, r²SCAN single point with density of states (20 atoms, 243 k-points, 1,156-point k-mesh for the density of states): 83 s on 16 vCPUs (Intel Xeon)."]}}